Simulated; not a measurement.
{"formula": "Tb3InN", "space_group": "Pm-3m", "property": "surface energy and work function", "of": {"face": "(1 1 0)", "termination": "half a plane of Tb, with TbInN at 1.71 Å beneath it as cut"}, "method": {"name": "r²SCAN on a slab", "program": "our DFT code", "known_error": "In our r²SCAN tests, work functions were 0.2 eV too low on average and up to 0.7 (37 faces of 16 crystals), and five elements' mean surface energies within 21% of measurement; compounds' are untested."}, "notes": ["The surface stress is rough: in our test on one face of a metal, it went from 0.8 to 1.9 N/m with the mesh and the thickness.", "The cut leaves half of one plane on each side, and a face that ends in a whole plane can have very different values.", "The cut breaks 24.3 Tb–Tb (3.41 Å), 18.2 Tb–In (3.41 Å) and 6.1 Tb–N (2.41 Å) bonds per nm², for the two new faces together.", "The slab is bare and stoichiometric. A learned potential (PET-OMat) chose its cut and starting positions, from which r²SCAN relaxed it. A reconstruction may have been missed, and no other thickness was tried.", "The remaining notes are on the crystal's structure and ground state.", "Tb is calculated as trivalent, with its 4f electrons held in the core, so their moment and levels are left out. Its PAW file is pslibrary's, regenerated with an added f projector that was set by agreement with VASP."], "structure": {"cell": {"a": 4.825}, "sites": [["Tb", "3c", 0, 0.5, 0.5], ["In", "1a", 0, 0, 0], ["N", "1b", 0.5, 0.5, 0.5]], "relaxed_in": "r²SCAN", "starting_structure": "a measured one from the Crystallography Open Database", "slab": {"atoms": 25, "thickness_A": 17.1, "surface_cell": {"a": 4.82, "b": 6.82, "gamma": 90.0}}}, "values": {"surface_energy_J_per_m2": 1.46, "work_function_eV": 2.64, "tensile_surface_stress_averaged_over_directions_N_per_m": 1.4, "outer_atoms_move_out_from_slab_middle_A": {"Tb": -0.28}}, "ground_state": {"method": "r²SCAN", "program": "our DFT code", "energy_above_hull_meV_per_atom": 0, "magnetic_order_without_4f_moments": "none"}, "notes_on_the_results": {"notes": ["Another cut of this face gives 1.6 J/m², as the mean of its two sides."]}, "run_times": {"this_property": ["The learned potential PET-OMat, first guess at the structure, which DFT may not use (5 atoms): 10 s on 4 vCPUs (AMD EPYC).", "The learned potential PET-OMat, screening and relaxations of candidate slabs, 3 runs (at most 112 atoms): from 40 s (1 face) to 2.1 min (7 faces) on 16 vCPUs (AMD EPYC), summing to 3.6 min.", "Our DFT code, r²SCAN relaxation in a fixed cell, 5 runs (cell with vacuum): from 16 s (15 atoms, 64 k-points, 4 steps) to 2.0 min (60 atoms, 24 k-points, 6 steps) on 16 vCPUs (AMD EPYC), summing to 4.6 min.", "Our DFT code, r²SCAN single point, 4 runs: from 20 s (5 atoms, 2,016 k-points) to 64 s (15 atoms, 144 k-points, cell with vacuum) on 4 vCPUs (AMD EPYC), summing to 2.6 min.", "Our DFT code, r²SCAN single point, 5 runs: from 23 s (10 atoms, 960 k-points) to 1.8 min (60 atoms, 40 k-points, cell with vacuum) on 16 vCPUs (AMD EPYC), summing to 5.3 min.", "Together these used 3.8 vCPU-hours.", "These runs were for 5 cuts of its faces together."]}}